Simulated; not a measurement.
{"formula": "HfAuZn", "space_group": "P6_3/mmc", "property": "optical response and colour of a metal", "method": {"name": "r²SCAN", "program": "dft", "known_error": "In our tests on 21 metals, its reflectance near 633 nm missed the measured one by 4 percentage points in the median, but by 19 to 28 in copper, TiN and AuAl₂, and in an earlier test by 38 in VN."}, "notes": ["The spectrum is that of independent particles, without local fields or spin–orbit coupling. The free electrons' damping isn't calculated, but taken as 0.1 eV. The transitions between bands are smeared by 0.1 eV, and their lifetimes, which would smooth peaks and dips, are left out.", "A reflectance is a flat surface's at normal incidence, and the colour is that of its mirror reflection in daylight. They and ε are means over polarisations. The film is free-standing and has that mean ε, and the sunlight is AM1.5G. The sphere is far smaller than the wavelength, and a value for a range is a mean over photon energy.", "r²SCAN puts the filled d bands of Au too high, so any transitions from them begin too low, in a true metal by some tenths of an eV.", "The lowest plasmon is taken as the first energy at which ε₁ rises through zero with an ε₂ under 2, or under 5 if that zero is sharp. The strongest peak of energy loss can lie far higher. Over 8 eV ε₁ often grazes zero, so the plasmon can be many eV wide, and another zero could have counted. Its energy hasn't been tested against measurement."], "structure": {"cell": {"a": 4.522, "c": 5.845}, "sites": [["Hf", "2a", 0, 0, 0], ["Au", "2c", "1/3", "2/3", 0.25], ["Zn", "2d", "1/3", "2/3", 0.75]], "relaxed_in": "r²SCAN", "starting_structure": "a calculated one from the Alexandria database"}, "values": {"unscreened_plasma_energy_of_free_electrons_eV": 5.79, "least_unscreened_plasma_energy_over_polarisations_eV": 4.08, "polarisation_of_plasmon_and_onset": "along c", "lowest_plasmon_eV": 14.09, "interband_onset_eV": null, "reflectance_percent": {"450 nm": 49, "550 nm": 58, "633 nm": 60, "650 nm": 61}, "permittivity_at_633_nm": {"ε1": -2.3, "ε2": 22}, "interband_ε2": {"0.5 eV": 34, "0.75 eV": 25, "1 eV": 21, "1.25 eV": 19, "1.5 eV": 18, "2 eV": 21, "3 eV": 12, "5 eV": 8.2}, "plasmonic_quality_−ε1/ε2_at_633_nm": 0.11, "colour_CIELAB": {"L*": 81, "a*": -1, "b*": 8, "C*": 8}, "sunlight_absorbed_by_an_opaque_piece_percent": 40, "daylight_through_a_10_nm_film_percent": 24, "width_of_hyperbolic_range_eV": 0.0, "absorption_of_a_small_sphere_in_water_um2_per_um3": {"400 to 700 nm": 15, "700 to 1350 nm": 5.1}, "mean_interband_ε2_from_800_to_2500_nm": 23}, "ground_state": {"method": "r²SCAN", "program": "dft", "energy_above_hull_meV_per_atom": 20, "magnetic_order": "none"}, "notes_on_the_results": {"notes": ["The free electrons' plasma energy is 5.79 eV (4.1 across c and 8.2 along c). The plasmon is given for light polarised along c, where the crystal conducts best. That polarisation's ε₁ first rises through zero at 4.60 eV, but with an ε₂ of 4.5 that is too damped to count as a plasmon. With such a loss a zero counts only if its width is under a fifth of its energy, and this one's width is 1.67 eV. The lowest zero that is sharp, or has little loss, is the plasmon at 14.09 eV.", "Up to 8 eV, the mean ε₂ of the transitions between bands has local peaks of 22 at 1.8 eV and 9.4 at 4.8 eV. For light polarised along c, the ε₂ of the transitions between bands is already over 1 at 0.3 eV, the lowest energy that is looked at, so no onset is given. A clear window, in which it stays under 1 just above the plasmon, is looked for only where the plasmon lies under 5 eV.", "At 633 nm, by axis, ε is 4.5 + 24i across c and −16 + 16i along c. Depending on the polarisation, it reflects 54% across c and 73% along c, a contrast of 19 points.", "Between 0.5 and 5 eV, a small sphere of it in water absorbs with its most prominent peak at 4.28 eV, where its cross-section for each volume is 64 μm² per μm³ and ε is −2.5 + 3.9i for the polarisation that absorbs most. The sphere's plasmon needs ε₁ near −3.5 and a small ε₂.", "From 2.49 eV to 4.60 eV, ε₁ is negative for one polarisation and positive for another, and that is the widest of several such stretches. But to count as hyperbolic it has to be larger in size than ε₂ in both, and no such range is 0.05 eV wide. Within that stretch it comes nearest at 4.45 eV, where ε is 2.3 + 8.7i across c and −1.1 + 3.9i along c.", "The remaining notes are on the crystal's structure and ground state.", "The crystal lies 20 meV per atom above another structure of this formula, one from OQMD in space group P-62m."]}, "run_times": {"this_property": ["r²SCAN single point with independent-particle optics (6 atoms, 800 k-points, 101 bands, k·p interpolation between the k-points): 2.1 min on 4 vCPUs (Intel Xeon)."]}}